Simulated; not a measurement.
{"what": "Modifying a surface, as before an etch: added Cl, on bare Mo(100)", "coverage": "6 Cl atoms in the cell, which is 7.6 per nm², or 3/4 for each (1×1) cell of the unreconstructed face", "series": "The coverage changes, through 1, 2, 4, 6, 8, 12 and 16 in the cell.", "method": "Plane-wave PAW DFT in our DFT code, with a smooth cutoff centred on 570 eV, a shifted 4×4 mesh, a dipole correction, and Gaussian smearing of 0.2 eV, extrapolated to zero. Slabs and gases were relaxed in r²SCAN+rVV10. RPBE and rev-vdW-DF2 are single points on the r²SCAN+rVV10 structures and lattice, and of those only rev-vdW-DF2 has dispersion. The cell keeps the untreated lattice, so a modified layer can be strained. Energies have no zero-point, thermal or spin–orbit terms, and none is a barrier. Each slab's energy had a search for lower electronic states, spin-polarised ones included. Each gas is the lowest of a few shapes, in each functional's own lowest spin, which needn't be the measured ground state.", "starting_surface": "Mo₅₆, over 79.1 Å². The slab was cut from the bulk crystal, with 7 atomic layers. The lowest 2 are held at the bulk's places. It lacks any reconstruction that needs a larger cell or another number of atoms, which the real clean face can have.", "search": "Basin hopping with short anneals, on the learned potentials PET-MAD-XS and PET-MAD-S (1.6), which have no spin, tried 7,833 structures, with the added atoms on the surface, in its bonds and beneath it. The lowest structures with other added elements were also tried here, first on a learned potential. The surface's own atoms could move, but none was added or lost. A structure didn't count if a molecule had come off, if two like added atoms had bonded, if one lay among the held atoms, or if it stood over 6 Å above the starting top. DFT calculated 8 of them and relaxed 7, with PET-MAD-S choosing the optimiser's steps. 8 others went uncalculated, for want of time. The lowest in this cell needn't be the real surface's form, nor one that it can reach.", "known_errors": "This kind's check against measurements passed for structures, and missed for energies and levels. In r²SCAN+rVV10, 25 bond lengths of adatoms on metals, Si and Ge were off by a mean 1.3% (0.03 Å), and the commonest site was right in all 30 layers, though for I on Ni(100) the lowest structure was a rebuilt one, and not the measured overlayer. It overbound H, O, Cl and I on metals by a mean 12% of the bond to the free atom (0.41 eV in 14 cases, against a mark of 8%), and by 28% in the four with a halogen. On those 14, rev-vdW-DF2 erred by 12% and RPBE by 5%. They take the lowest calculated coverage, which can be below the measured one. In r²SCAN+rVV10, eight changes of a work function, ionisation energy or electron affinity were off by a mean 38% (0.51 eV, against a mark of 25%), and 11 of 12 measured signs were right. The largest error was 87% (2.6 eV), for O on diamond, where the search found a rebuilt layer that the real surface needn't have. Against nine measured enthalpies of reactions among main-group gases, the bare electronic energies were off by a mean 2% (0.16 eV) in r²SCAN+rVV10, 8% in RPBE, 5% in rev-vdW-DF2 and 2% in HSE06. Against four of tungsten's fluorides, which also lack spin–orbit coupling, r²SCAN+rVV10 overbound by a mean 7% (0.9 eV). Removal energies haven't been checked against measurements, and aren't etch rates. They can jump by several eV between coverages, with how well the hole heals. Of about 1,600 whose remaining atoms another calculation also reached, a fifth were over 10% lower with the rest in its lowest known form. RPBE's removal energies can be far below the others'. In one test each on Si, TiN and HfO₂, relaxing the slabs in RPBE at its own volume raised them by 1, 5 and 19% (up to 0.65 eV), which closed under a fifth of that difference. A second search, twice as hard and from another seed, ended over 0.05 eV a cell above or below the first in 3 of 78 plain overlayers, and in 33 of 76 rebuilt layers. Those 33 differed by a median 3% of the mean reaction energy (0.04 eV), and four by over 10%. On the same structures and one k-point, VASP differed from our DFT code by a mean 0.7% in both 173 reaction energies (0.01 eV) and 100 removal energies (0.03 eV). ", "doubts": ["Some of these results are doubtful; see the notes after them."], "lowest_structure_in_r²SCAN+rVV10": "The added atoms lie on the surface, and break none of its back bonds.", "reaction_energies_eV (negative is downhill)": [{"reaction": "1/2 Cl₂(g) → Cl(surface)", "mean_from_the_starting_surface": {"r²SCAN+rVV10": -3.28, "RPBE": -2.57, "rev-vdW-DF2": -3.02}, "methods_on_its_sign": "they agree", "mean_from_4_to_6_in_the_cell": {"r²SCAN+rVV10": -2.91, "RPBE": -2.04, "rev-vdW-DF2": -2.75}}, {"reaction": "Cl(g) → Cl(surface)", "mean_from_the_starting_surface": {"r²SCAN+rVV10": -4.59, "RPBE": -3.87, "rev-vdW-DF2": -4.44}, "methods_on_its_sign": "they agree"}, {"reaction": "HCl(g) → Cl(surface) + 1/2 H₂(g)", "mean_from_the_starting_surface": {"r²SCAN+rVV10": -2.32, "RPBE": -1.67, "rev-vdW-DF2": -2.16}, "methods_on_its_sign": "they agree"}], "taking_off_an_atom": {"about": "The energy to take one atom of the surface into the gas, alone or with ligands from within 5 Å. PET-MAD-S ranked up to 12 unlike atoms that have enough within that reach, mostly with only their own and the nearest others, and DFT relaxed what the easiest of those left behind. That had no further search, so each value is an upper bound on its reaction's energy in this cell. A lone atom was taken from a modified site. Bonds and moves are net changes, since a like atom can drop into the hole. Only these products were tried.", "from_this_surface": [{"leaves_as": "Mo(g)", "its_unpaired_electrons_in_r²SCAN+rVV10": 6, "energy_eV": {"r²SCAN+rVV10": 6.35, "RPBE": 5.94, "rev-vdW-DF2": 7.09}, "methods_on_the_sign": "they agree", "bonds_cut": {"Mo–Mo": 4, "Mo–Cl": 1}, "net_bonds_gained_by_the_rest": {"Mo–Cl": 3}, "atoms_tried": 2, "largest_move_of_the_rest_Å": 1.36, "doubts": ["Some of these results are doubtful; see the notes after them."], "notes_on_the_results": {"doubts": ["It's magnetic in r²SCAN+rVV10 (11.7 μB over all atoms) but hardly or not at all in RPBE, so that may be r²SCAN's known excess of magnetism."]}}, {"leaves_as": "MoCl₄(g)", "its_unpaired_electrons_in_r²SCAN+rVV10": 2, "energy_eV": {"r²SCAN+rVV10": 8.58, "RPBE": 5.75, "rev-vdW-DF2": 8.31}, "methods_on_the_sign": "they agree", "bonds_cut": {"Mo–Mo": 5, "Mo–Cl": 6}, "net_bonds_gained_by_the_rest": {"Mo–Mo": 1}, "its_ligands": "It had 2 of its 4 ligands, and took 2 from other atoms.", "atoms_tried": 3, "largest_move_of_the_rest_Å": 0.54, "doubts": ["Some of these results are doubtful; see the notes after them."], "notes_on_the_results": {"doubts": ["It's magnetic in r²SCAN+rVV10 (11.8 μB over all atoms) but hardly or not at all in RPBE, so that may be r²SCAN's known excess of magnetism."]}}, {"leaves_as": "MoCl₅(g)", "its_unpaired_electrons_in_r²SCAN+rVV10": 1, "energy_eV": {"r²SCAN+rVV10": 11.18, "RPBE": 7.95, "rev-vdW-DF2": 10.46}, "methods_on_the_sign": "they agree", "bonds_cut": {"Mo–Mo": 4, "Mo–Cl": 9}, "its_ligands": "It had 1 of its 5 ligands, and took 4 from other atoms.", "atoms_tried": 2, "largest_move_of_the_rest_Å": 0.24, "doubts": ["Some of these results are doubtful; see the notes after them."], "with_the_rest_in_its_lowest_known_form": {"about": "Another calculation reached a lower structure of the remaining atoms, by taking Mo off the surface with added Cl (1 in the cell). Getting there from this one may take several hops, which weren't calculated.", "energy_eV": {"r²SCAN+rVV10": 11.05, "RPBE": 7.81, "rev-vdW-DF2": 10.33}, "doubts": ["Some of these results are doubtful; see the notes after them."], "notes_on_the_results": {"doubts": ["It's magnetic in r²SCAN+rVV10 (11.4 μB over all atoms) but hardly or not at all in RPBE, so that may be r²SCAN's known excess of magnetism."]}}, "notes_on_the_results": {"doubts": ["It's magnetic in r²SCAN+rVV10 (11.6 μB over all atoms) but hardly or not at all in RPBE, so that may be r²SCAN's known excess of magnetism."]}}], "from_the_starting_surface": [{"leaves_as": "Mo(g)", "its_unpaired_electrons_in_r²SCAN+rVV10": 6, "energy_eV": {"r²SCAN+rVV10": 6.42, "RPBE": 5.95, "rev-vdW-DF2": 7.12}, "methods_on_the_sign": "they agree", "bonds_cut": {"Mo–Mo": 6}, "atoms_tried": 3, "largest_move_of_the_rest_Å": 0.22, "doubts": ["Some of these results are doubtful; see the notes after them."], "notes_on_the_results": {"doubts": ["It's magnetic in r²SCAN+rVV10 (11.4 μB over all atoms) but hardly or not at all in RPBE, so that may be r²SCAN's known excess of magnetism."]}}]}, "the_modified_layer": {"about": "All in r²SCAN+rVV10, as means over each group. For the surface's own atoms, two numbers are the values before and after the modification. Bonds are judged by distance. A back bond joins two of the starting surface's atoms, other than H and terminal groups, and counts as broken once it's 25% longer or another atom has gone into it. ICOHP (more negative for a stronger covalent bond, and not a bond energy) and the bond order ICOBI come from our DFT code's own, still provisional projection, and compare only between bonds of the same elements. Bader's charges are left out where their basins are in doubt. Löwdin's depend on the projection, and show only trends.", "added_atoms": [{"atoms": "6 Cl, bonded to 2 Mo", "height_over_those_Å": 1.89, "Bader_charge_e": -0.59, "Löwdin_charge_e": -0.29, "Cl–Mo": {"length_Å": 2.503, "range_Å": [2.41, 2.65], "ICOHP_eV": -2.6, "ICOBI": 0.39}}], "lowest_and_highest_added_atom_over_the_starting_top_Å": [1.9, 2.12], "mean_distance_to_the_nearest_like_added_atom_Å": {"Cl": 3.37}, "the_surface's_atoms": [{"atoms": "4 Mo, bonded to 1 Cl of the added atoms", "rise_Å": 0.02, "Bader_charge_e": [-0.1, 0.29], "change_of_Löwdin_charge_e": 0.21, "back_bonds_an_atom": {"before": 6.0, "kept": 6.0}, "kept_back_bonds": {"to": "Mo", "length_Å": [2.713, 2.842], "ICOHP_eV": [-2.18, -1.84], "ICOBI": [0.605, 0.513]}}, {"atoms": "4 Mo, bonded to 2 Cl of the added atoms", "rise_Å": 0.12, "Bader_charge_e": [-0.1, 0.43], "change_of_Löwdin_charge_e": 0.27, "back_bonds_an_atom": {"before": 6.0, "kept": 6.0}, "kept_back_bonds": {"to": "Mo", "length_Å": [2.713, 2.867], "ICOHP_eV": [-2.18, -1.78], "ICOBI": [0.605, 0.495]}}], "broken_back_bonds_in_the_cell": 0, "the_cell's_net_and_summed_absolute_moments_μB": {"before": [6.67, 10.8], "after": [7.02, 11.2], "note": "9.2 of that last sum lies on the held atoms at the slab's back, and not in the modified layer."}}, "levels_eV": {"work_function_before_and_after": {"r²SCAN+rVV10": [4.15, 5.27], "RPBE": [3.91, 5.04], "rev-vdW-DF2": [4.36, 5.34]}, "its_change": {"r²SCAN+rVV10": 1.12, "RPBE": 1.13, "rev-vdW-DF2": 0.99}}, "other_structures": {"others_that_r²SCAN+rVV10_relaxed_to_within_0.01_to_0.2_eV_a_cell": 1, "some_with_other_sites_or_bonds (which needn't be the next lowest)": [{"r²SCAN+rVV10_energy_above_this_one_eV_a_cell": 0.12, "added_atoms": "4 Cl bonded to 2 Mo; 2 Cl bonded to 4 Mo. Broken bonds of the surface's own: 0. New ones: 1."}]}, "structure": {"about": "Relaxed in r²SCAN+rVV10, in Cartesian Å, and without its 32 deepest atoms.", "cell": [[8.893, 0.0, 0.0], [0.0, 8.893, 0.0], [0.0, 0.0, 29.0]], "added": ["Cl 1.11 1.11 13.42", "Cl 1.11 5.56 13.42", "Cl 3.73 7.89 13.20", "Cl 7.38 7.67 13.20", "Cl 7.38 3.23 13.20", "Cl 3.73 3.44 13.20"], "others": ["Mo 0.02 6.44 11.42", "Mo 2.21 0.23 11.42", "Mo 0.02 1.99 11.42", "Mo 2.21 4.68 11.42", "Mo 4.43 6.54 11.32", "Mo 6.69 0.13 11.32", "Mo 4.43 2.09 11.32", "Mo 6.69 4.58 11.32", "Mo 8.89 8.88 9.86", "Mo 8.89 4.44 9.86", "Mo 2.23 2.23 9.86", "Mo 2.23 6.68 9.86", "Mo 6.65 2.23 9.82", "Mo 4.46 8.88 9.82", "Mo 4.46 4.44 9.82", "Mo 6.65 6.68 9.82", "Mo 2.23 4.44 8.28", "Mo 2.23 8.89 8.28", "Mo 8.89 2.23 8.28", "Mo 8.89 6.67 8.28", "Mo 4.45 2.24 8.25", "Mo 4.45 6.68 8.25", "Mo 6.67 4.43 8.25", "Mo 6.67 8.88 8.25"]}, "notes_on_the_results": {"doubts": ["It's magnetic in r²SCAN+rVV10 (11.2 μB over all atoms) but hardly or not at all in RPBE, so that may be r²SCAN's known excess of magnetism.", "Of the starting surface: It's magnetic in r²SCAN+rVV10 (10.8 μB over all atoms) but hardly or not at all in RPBE, so that may be r²SCAN's known excess of magnetism."]}, "run_times": ["r²SCAN+rVV10 relaxation of the starting surface in our DFT code, with other functionals' single points (56 atoms): 2,791 s on 32 vCPUs (AMD EPYC).", "r²SCAN+rVV10 relaxations of a gas in our DFT code, with other functionals' single points, 7 runs (1 to 6 atoms): 29 to 924 s each on 8 vCPUs (AMD EPYC, Intel Xeon).", "relaxations with the treatment undone, on the learned potential PET-MAD-S (1.6): 18 s on 32 vCPUs (AMD EPYC 9755).", "r²SCAN+rVV10 relaxations of the surfaces that products leave behind, in our DFT code, with other functionals' single points, 2 runs (55 to 56 atoms): 1,841 to 14,259 s each on 32 vCPUs (AMD EPYC, AMD EPYC 9755).", "basin hopping on the learned potentials PET-MAD-XS and PET-MAD-S (1.6), 2 runs (62 atoms): 566 to 1,087 s each on 16 vCPUs (AMD EPYC, Intel Xeon).", "r²SCAN+rVV10 relaxations of a coverage's candidates in our DFT code, with other functionals' single points, 2 runs (62 atoms): 2,498 to 19,238 s each on 32 vCPUs (AMD EPYC, Intel Xeon).", "relaxations with a learned potential, and not DFT (62 atoms): 2 s on one shared H100."]}